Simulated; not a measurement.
{"formula": "Cs2PoSe", "space_group": "Pnma", "property": "electric field gradients and quadrupole couplings", "method": {"name": "r²SCAN+rVV10", "program": "dft", "known_error": "In our tests on 74 crystals, 83 quadrupole couplings of various elements lay typically 10% from the measured ones, and within 25% four times in five, though small ones can be far off."}, "notes": ["The gradients are for atoms at rest. Vzz is the tensor's principal value of largest size. A coupling is the size of eQVzz/h, for the isotope's tabulated quadrupole moment Q (Stone, IAEA, INDC(NDS)-0833, 2021).", "Spin–orbit coupling is left out, which can move the gradients at and beside Po. In our tests it moved some heavy elements' by next to nothing, and Bi's in Bi₂Se₃ by over half.", "We haven't compared a gradient at Po with measurement, so the known error doesn't cover it.", "The remaining notes are on the crystal's structure and ground state.", "Nearly all the compounds of Po from which the hull is built are copies of like elements' compounds, so a missing competing phase is likelier than usual.", "Without spin–orbit coupling, the gap in r²SCAN+rVV10 of a compound of Pb, Bi or Po can be far wider than the real one, as it is in PbTe and Bi₂Te₃.", "With spin–orbit coupling a gap in r²SCAN+rVV10 is usually too narrow, so it needn't be nearer the real one than the gap without."], "structure": {"cell": {"a": 9.692, "b": 10.367, "c": 6.926}, "sites": [["Cs", "8d", 0.1254, 0.0526, 0.2478], ["Po", "4c", 0.1242, 0.25, 0.7489], ["Se", "4c", 0.3745, 0.25, 0.5035]], "relaxed_in": "r²SCAN+rVV10", "starting_structure": "a guess, made by putting other elements into another crystal's structure, with its cell estimated from like compounds, by learned potentials and a fit to DFT's volumes"}, "values": {"sites": {"Cs": {"Vzz_1e21_V_per_m2": 6.9, "asymmetry": 0.73, "Vzz_axis": "at 83° to its shortest bond (to Se)", "isotope": "133Cs", "quadrupole_coupling_size_MHz": 0.573, "highest_NQR_line_MHz": 0.116}, "Po": {"Vzz_1e21_V_per_m2": 229, "asymmetry": 0.01}, "Se": {"Vzz_1e21_V_per_m2": -23.9, "asymmetry": 0.65}}}, "ground_state": {"method": "r²SCAN+rVV10", "program": "dft", "energy_above_hull_meV_per_atom": 0, "magnetic_order": "none"}, "run_times": {"this_property": ["r²SCAN+rVV10 single point with electric field gradients (16 atoms, 60 k-points): 25 s on 16 vCPUs (Intel Xeon)."]}}